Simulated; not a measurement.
{"formula": "CuNiF5", "space_group": "Immm", "property": "band gap and magnetic moments under pressure", "method": {"name": "r²SCAN+U (U = 2.4 eV on Ni), from cells of slightly less and more volume with the shape and atoms relaxed, at 0 K", "program": "dft", "known_error": "In our tests of r²SCAN on nine mostly stiff crystals without moments, the gap's dE/d ln V was on average 1.0 eV from the measured one and its dE/dP 7 meV per GPa, though a soft crystal's error per GPa can be many times that, and those tests say nothing of a magnet's slopes."}, "notes": ["The remaining notes are on the crystal's structure and ground state.", "r²SCAN+U can choose the wrong magnetic order, or give one to a crystal that really has none."], "caution": "Some of these results are doubtful; see the notes after them.", "values": {"gap_slope_with_pressure_meV_per_GPa": 16.4, "gap_slope_with_log_volume_eV": -1.81, "least_direct_gap_slope_with_log_volume_eV": -2.11, "log_moment_slope_with_log_volume": 0.14, "hydrostatic_bulk_modulus_GPa": 110}, "structure": {"cell": {"a": 3.607, "b": 6.17, "c": 7.53}, "sites": [["Cu", "2a", 0, 0, 0], ["Ni", "2c", 0.5, 0.5, 0], ["F", "2b", 0, 0.5, 0.5], ["F", "4g", 0, 0.3079, 0], ["F", "4i", 0, 0, 0.2492]], "relaxed_in": "r²SCAN+U (U = 2.4 eV on Ni)", "starting_structure": "a calculated one from the Alexandria database"}, "ground_state": {"method": "r²SCAN+U", "program": "dft", "energy_above_hull_meV_per_atom": 78, "band_gap_eV": 1.48, "magnetic_order": "antiferromagnetic"}, "notes_on_the_results": {"notes": ["With 2% less and more volume (steps of 0.02 in ln V), and the shape and atoms relaxed, in the same magnetic order, the pressure changes by +2.32 and −2.09 GPa, which is a bulk modulus of 110 GPa. Each 1% of volume changes a by 0.26%, b by 0.49% and c by 0.25%.", "The r²SCAN+U gap changes by +37 meV when squeezed and by −36 meV when stretched, so dE/d ln V is −1.81 eV and dE/dP is 16.4 meV per GPa.", "The least direct gap changes by +43 meV when squeezed and by −42 meV when stretched, so its dE/d ln V is −2.11 eV and its dE/dP is 19.1 meV per GPa.", "The integral of the spin density's size, which is 0.50 μB per atom, changes by −0.28% when squeezed and by +0.27% when stretched, so d ln m/d ln V is 0.14.", "Its elastic constants didn't settle whether the structure is mechanically stable, and these results are for it with its symmetry kept.", "The remaining notes are on the crystal's structure and ground state.", "In its magnetic order, a distortion strains the crystal by up to 0.3% and shifts atoms by up to 0.02 Å, which is averaged out in the structure that is given.", "The crystal has moments on Cu, which has no U, and in our tests on such compounds the gap in r²SCAN+U was typically a third of HSE06's."]}, "run_times": {"this_property": ["r²SCAN+U relaxation in a fixed cell, 7 runs (14 atoms, 243 k-points, spin-polarised): from 11 s (3 steps) to 45 s (2 steps) on 16 vCPUs, summing to 3.3 min.", "r²SCAN+U single point with band energies, 3 runs (14 atoms, 243 k-points, bands at 45 k-points, spin-polarised): 12 to 24 s each on 16 vCPUs, summing to 57 s.", "Together these used 69 vCPU-minutes."]}}